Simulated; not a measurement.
{"formula": "Cs6Cr2O7", "space_group": "P2_1/c", "property": "orbital make-up of the electronic states", "method": {"name": "r²SCAN+U (U = 1 eV on Cr), with Löwdin's projections of the states", "program": "our DFT code", "known_error": "In our tests on eleven compounds of Cr to Ni, VASP's U, which acts on other orbitals than our DFT code's, gave the d states 1 to 9 points more of the valence edge, in one made the lowest empty state another band's, and moved the d states' centre up by up to 0.4 eV and the anion's p down by up to 0.6 in the five where those were compared, while another choice of orbitals often changes a share by 10 to 60% of itself."}, "notes": ["Our DFT code projects the states on free atoms' orbitals, made orthogonal by Löwdin's method, and our own script averages over energy, so counts and shares are approximate.", "A shell's centre is the mean energy of the middle 80% of its filled states, over all its element's atoms, and its marks are the means around their 10% and 90% points. Its count includes its share of the bonds, so a formally empty shell has one too.", "What a shell has below the lowest energy that is counted, as in the 2s bands of N, O and F, is left out, so its count can be short.", "Energies are from the valence-band top, and states are counted down to −12 eV, or −17 for Cs 5p. A shell may have gaps between its marks, so its centre is a mean and needn't be a level. Weight in a distant band can pull a mark far out, and the centre too.", "The U lowers the filled states of the shell that it acts on and raises the empty ones, so these figures depend on its size.", "The shares of the highest filled and the lowest empty state are means over any states that are degenerate with them. Those within 0.3 eV can differ, since a flatter band nearby can outweigh that state.", "The rest of the states lies in shells that aren't named, such as most elements' outer s, or in no orbital, as between the atoms. Most metals' empty p shells aren't projected on, so their neighbours' counts and shares take in part of that weight.", "The empty d shell of Cs isn't projected on, so the other atoms' shares take in part of that weight.", "These states are calculated without spin–orbit coupling, which would split Cs 5p.", "The remaining notes are on the crystal's structure and ground state.", "In our tests on oxides, the gap in r²SCAN with a U missed measured ones by 0.5 eV on average, and was about as often too wide as too narrow.", "r²SCAN+U can choose the wrong magnetic order, or give one to a crystal that really has none."], "caution": "The crystal's structure or ground state is in some doubt; see the notes after the results.", "structure": {"cell": {"a": 7.238, "b": 9.807, "c": 12.167, "beta": 125.62}, "sites": [["Cs", "4e", 0.0993, 0.215, 0.2204], ["Cs", "4e", 0.2967, 0.5263, 0.0494], ["Cs", "4e", 0.4595, 0.145, 0.0846], ["Cr", "4e", 0.1719, 0.6331, 0.6274], ["O", "2a", 0, 0, 0], ["O", "4e", 0.0012, 0.7189, 0.0687], ["O", "4e", 0.2313, 0.5828, 0.7835], ["O", "4e", 0.4228, 0.6598, 0.6386]], "relaxed_in": "r²SCAN+U (U = 1 eV on Cr)", "starting_structure": "a calculated one from the Materials Project"}, "values": {"filled_shells": {"Cs 5p": {"electrons_per_atom": 5.9, "centre_eV": -9.37, "lower_mark_eV": -10.1, "upper_mark_eV": -8.7}, "Cr 3d": {"electrons_per_atom": 4.0, "centre_eV": -3.51, "lower_mark_eV": -5.1, "upper_mark_eV": -0.1}, "O 2p": {"electrons_per_atom": 5.1, "centre_eV": -3.3, "lower_mark_eV": -4.8, "upper_mark_eV": -1.8}}, "shares_within_0.3_eV_of_the_valence_band_top_percent": {"Cr 3d": 46, "O 2p": 46, "the rest": 8}, "shares_within_0.3_eV_of_the_conduction_band_bottom_percent": {"Cr 3d": 60, "O 2p": 17, "the rest": 23}, "shares_of_the_highest_filled_state_percent": {"O 2p": 49, "Cr 3d": 45, "the rest": 6}, "shares_of_the_lowest_empty_state_percent": {"Cr 3d": 63, "O 2p": 15, "the rest": 22}}, "ground_state": {"method": "r²SCAN+U", "program": "our DFT code", "energy_above_hull_meV_per_atom": 0, "magnetic_order": "antiferromagnetic"}, "notes_on_the_results": {"notes": ["The highest energy at which Cs 5p holds most of the states is −8.58 eV, and the next band begins 3.00 eV above that.", "The remaining notes are on the crystal's structure and ground state.", "The electrons with a U may settle in several states, and this is the lowest that a search found in this cell."]}, "run_times": {"this_property": ["Our DFT code, r²SCAN+U single point with density of states (30 atoms, 36 k-points, 288-point k-mesh for the density of states, spin-polarised): 14 min on 16 vCPUs (AMD EPYC)."]}}